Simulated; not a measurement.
{"formula": "ZrOSCl6", "space_group": "P2_1/c", "property": "lattice thermal conductivity", "of": {"temperature_K": 300}, "method": {"name": "the phonons' Boltzmann equation by relaxation times, with three-phonon and isotope scattering, and wave-like tunnelling between branches, on forces from r²SCAN+rVV10", "program": "The DFT code and phono3py 4.13, with our own scripts for the force constants", "known_error": "In our tests near 300 K, some in PBEsol, crystals that were too anharmonic for this method or had imaginary modes came out at 0.3 to 4 times the measured value."}, "notes": ["An element's sites are numbered in the order in which the structure lists them.", "The remaining notes are on the crystal's structure and ground state.", "A real form can lie above another if it is made at high pressure or temperature. DFT can also misrank two forms, as r²SCAN puts rutile above anatase, and hcp Co above bcc.", "Another structure of this formula may hold other molecules, as an isomer does, and then isn't a form of the same compound.", "In a crystal of molecules, the gap in r²SCAN+rVV10 was typically 35 to 45% narrower than by G₀W₀ in our tests."], "caution": "Some of these results are doubtful; see the notes after them.", "structure": {"cell": {"a": 7.037, "b": 23.563, "c": 6.645, "beta": 115.11}, "sites": [["Zr", "4e", 0.1588, 0.0703, 0.0027], ["O", "4e", 0.1727, 0.5952, 0.7372], ["S", "4e", 0.3394, 0.6297, 0.9042], ["Cl", "4e", 0.0396, 0.5243, 0.2874], ["Cl", "4e", 0.1769, 0.1575, 0.1892], ["Cl", "4e", 0.2236, 0.6561, 0.1254], ["Cl", "4e", 0.2752, 0.1033, 0.7386], ["Cl", "4e", 0.3314, 0.7067, 0.753], ["Cl", "4e", 0.477, 0.0299, 0.256]], "relaxed_in": "r²SCAN+rVV10", "starting_structure": "a measured one from the Crystallography Open Database"}, "values": {"conductivity_W_per_m_K": null}, "ground_state": {"method": "r²SCAN+rVV10", "program": "dft", "energy_above_hull_meV_per_atom": 14, "magnetic_order": "none"}, "notes_on_the_results": {"notes": ["The conductivity isn't settled, since the fitted force constants give imaginary phonons, among them one of 9i cm⁻¹ at Γ, moving the atoms mostly along a, with 60% of its kinetic energy on Cl (10% on Cl3 and 10% on Cl2) and 26% on Zr, which may be the fit's error or a real instability.", "With the imaginary modes simply left out, phono3py gives 0.30 W/(m K) at 300 K, as a mean over directions, with principal values from 0.24 to 0.37. That is by relaxation times and tunnelling, and without four-phonon scattering. It may be far off, and counts as no value. In our test in DFT, five real crystals with modes of up to 110i cm⁻¹ came out at 0.3 to 1.9 times their measured conductivities.", "Its harmonic spectrum, by frozen waves, leaves it unsettled whether any mode is imaginary. The lowest came out at 9i cm⁻¹ at Γ.", "The remaining notes are on the crystal's structure and ground state.", "The crystal's relaxation moved far from the starting structure.", "Its cell's b ends 9% longer than in the measured structure from which it began, which is beyond the usual error.", "The crystal lies 14 meV per atom above another structure of this formula, one from the Materials Project in space group P2_1/c too but with its atoms arranged differently."]}, "run_times": {"this_property": ["Drawing of randomly displaced supercells: 4 s on 4 vCPUs (Intel Xeon).", "r²SCAN+rVV10 single point, 74 runs: from 13 s (108 atoms, 2 k-points) to 94 s (180 atoms, 2 k-points) on 16 vCPUs, summing to 52 min.", "r²SCAN DFPT permittivity and Born charges with their ground state (36 atoms, 12 k-points, further k-points of its own for the field's response): 47 s on 16 vCPUs (Intel Xeon).", "phono3py, harmonic phonons, after a fit of force constants to given forces (36 atoms, 147 q-points): 8.1 min on 16 vCPUs (AMD EPYC).", "phono3py, phonon Boltzmann transport by relaxation times with three-phonon scattering, after a fit of force constants to given forces (36 atoms, 147 q-points): 12 min on 16 vCPUs (AMD EPYC).", "Together these used 19 vCPU-hours."]}}